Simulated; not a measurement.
{"formula": "TiCo2Sn2", "space_group": "Pmmn", "property": "relaxed structure and formation energy", "method": {"name": "r²SCAN", "program": "dft", "known_error": "On magnetic metals in our tests, it missed measured formation enthalpies by 0.08 eV per atom and volumes by 2% on average. Its competing phases and elements may have used any of our builds. Put on one zero, their energies agreed within 0.13 meV per atom in nine of ten, but about one magnetic run in fifty ended in another state."}, "notes": ["A learned potential took the relaxation's first steps, and DFT finished it. No distortion of lower symmetry was looked for, except any that an order of spins or orbitals brings, so the crystal may be unstable against one.", "The values with spin–orbit coupling rest on a further run, with no atom moved and the spins started along c. All the others leave it out.", "The hull is built from a list of measured and predicted phases of these elements, in the same method. Most of those were relaxed by a learned potential and then loosely by DFT, which in a few left the potential's cell as it was.", "In our tests the cohesive energies of 22 transition metals missed by 0.4 eV per atom on average, and a compound carries its elements' errors in proportion.", "The states at the Fermi level are averaged over about 0.1 eV.", "A label such as Co1 counts that element's sites, in the structure's order.", "The formation energy is relative to ω-Ti (lower in r²SCAN than its usual form), ferromagnetic fcc Co (lower in r²SCAN than its usual form) and grey Sn.", "Our list of phases has no other structure of this formula, so none was compared.", "r²SCAN puts the magnetic metals Cr, Fe and Co too low in energy beside many of their compounds, so one that has been made can seem unstable, most of all where that element is among its competing phases. In our tests, the formation energies of CoSb, Co₂P, Zr₂Co, HfCo₂, FeGe, FeSi and Cr₃Si lay about 0.1 to 0.2 eV per atom above measured ones, but those of Pt's alloys with Cr or Fe (CrPt₃, FePt, FePt₃ and Fe₃Pt) lay about as far below. r²SCAN puts grey tin, the reference for Sn, about 0.1 eV per atom too far below white tin, the metal (against the real difference in Mehl et al., arXiv:2010.07168). So a metal's formation energy can be about 0.1 eV too high for each Sn atom, as our fit to measured intermetallics also finds, with a wide scatter. That changes its energy above the hull only where elemental Sn is a competing phase.", "r²SCAN can give a metal moments that are too large, or that the real one lacks, and can choose the wrong order."], "caution": "Some of these results are doubtful; see the notes after them.", "structure": {"origin_choice": 2, "cell": {"a": 4.249, "b": 4.263, "c": 9.064}, "sites": [["Ti", "2a", 0.25, 0.25, 0.166], ["Co", "2b", 0.25, 0.75, 0.6781], ["Co", "2b", 0.25, 0.75, 0.9991], ["Sn", "2a", 0.25, 0.25, 0.4885], ["Sn", "2a", 0.25, 0.25, 0.8298]], "relaxed_in": "r²SCAN", "before_relaxation": {"source": "a calculated one from the Alexandria database", "space_group": "Pmmn", "origin_choice": 2, "cell": {"a": 4.261, "b": 4.304, "c": 9.119}, "sites": [["Ti", "2a", 0.25, 0.25, 0.1661], ["Co", "2b", 0.25, 0.75, 0.6796], ["Co", "2b", 0.25, 0.75, 0.9987], ["Sn", "2a", 0.25, 0.25, 0.4884], ["Sn", "2a", 0.25, 0.25, 0.8294]]}}, "values": {"formation_energy_eV_per_atom": -0.209, "energy_above_hull_meV_per_atom": 90, "cohesive_energy_eV_per_atom": 4.34, "band_gap_eV": 0.0, "states_at_fermi_level_per_eV_per_atom": 0.29, "unenhanced_sommerfeld_coefficient_mJ_per_K2_per_mol_of_atoms": 0.69, "density_g_per_cm3": 8.15, "volume_Å3_per_atom": 16.42, "magnetic_order": "ferromagnetic", "kind_of_order_is_decided_in_this_method": false, "net_moment_μB_per_formula_unit": 0.68, "formation_energy_with_spin_orbit_eV_per_atom": -0.208, "band_gap_with_spin_orbit_eV": 0.0, "states_at_fermi_level_with_spin_orbit_per_eV_per_atom": 0.3, "dimensions_of_bonding": 3, "is_polar": false, "nearest_neighbours_Å": {"Co–Sn": 2.54, "Ti–Co": 2.55}, "neighbours": {"Ti": "6 Co (2 at 2.55, 2 at 2.60 and 2 at 2.61 Å) and 6 Sn (1 at 2.92, 4 at 3.01 and 1 at 3.05 Å)", "Co1": "6 Sn (2 at 2.54, 2 at 2.61 and 2 at 2.74 Å), 2 Ti at 2.55 Å and 1 Co at 2.91 Å", "Co2": "4 Ti (2 at 2.60 and 2 at 2.61 Å), 4 Sn at 2.63 Å and 5 Co (1 at 2.91 and 4 at 3.01 Å)", "Sn1": "4 Co (2 at 2.61 and 2 at 2.74 Å), 1 Ti at 2.92 Å and 5 Sn (4 at 3.02 and 1 at 3.09 Å)", "Sn2": "6 Co (2 at 2.54 and 4 at 2.63 Å), 5 Ti (4 at 3.01 and 1 at 3.05 Å) and 1 Sn at 3.09 Å"}, "lowest_mixture_of_other_formulas": [{"formula": "Co2TiSn", "space_group": "Fm-3m", "share_of_atoms": 0.8, "formation_energy_eV_per_atom": -0.373, "structure_is_from": "the Materials Project"}, {"formula": "Sn", "share_of_atoms": 0.2}], "energy_above_that_mixture_meV_per_atom": 90}, "notes_on_the_results": {"notes": ["Another state ties with parallel spins, which are shown by convention.", "The relaxed crystal is itself among the listed phases, one from Alexandria.", "The magnetic order is undecided, since the lowest states are too close to rank with confidence.", "Its electrons could fill whole bands, but these overlap the next by at least 1.58 eV."]}, "run_times": {"relaxation_and_ground_state": ["The learned potential PET-OMat, first guess at the structure, which DFT may not use (10 atoms): 11 s on 4 vCPUs (AMD EPYC).", "r²SCAN single point, 5 runs (10 atoms): from 12 s (294 k-points, light settings) to 65 s (294 k-points, spin-polarised, light settings) on 4 vCPUs (AMD EPYC), summing to 2.3 min.", "r²SCAN single point, 14 runs (spin-polarised): from 7 s (10 atoms, 384 k-points, light settings) to 74 s (40 atoms, 96 k-points, light settings) on 16 vCPUs (AMD EPYC), summing to 5.8 min.", "r²SCAN relaxation (10 atoms, 216 k-points, spin-polarised, 5 steps): 17 s on 16 vCPUs (AMD EPYC).", "r²SCAN single point with band energies (10 atoms, 512 k-points, bands at 246 k-points, spin-polarised): 32 s on 16 vCPUs (AMD EPYC).", "r²SCAN single point with density of states (10 atoms, 128 k-points, 1,024-point k-mesh for the density of states, spin-polarised): 20 s on 16 vCPUs (AMD EPYC).", "r²SCAN+SOC single point with density of states (10 atoms, 128 k-points, 1,024-point k-mesh for the density of states): 56 s on 16 vCPUs (AMD EPYC).", "Together these used 2.3 vCPU-hours."]}}